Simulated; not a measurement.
{"formula": "AgVF6", "space_group": "C2/m", "property": "electric field gradients and quadrupole couplings", "method": {"name": "r²SCAN", "program": "dft", "known_error": "In our tests on 74 crystals, 83 quadrupole couplings of various elements lay typically 10% from the measured ones, and within 25% four times in five, though small ones can be far off."}, "notes": ["The gradients are for atoms at rest. Vzz is the tensor's principal value of largest size. A coupling is the size of eQVzz/h, for the isotope's tabulated quadrupole moment Q (Stone, IAEA, INDC(NDS)-0833, 2021). A site's number counts its element's sites in the structure's order.", "The remaining notes are on the crystal's structure and ground state.", "r²SCAN puts Cu's and Ag's filled d levels too high, so such a compound's gap is typically 1 to 2 eV too narrow, and can close."], "caution": "The crystal's structure or ground state is in some doubt; see the notes after the results.", "structure": {"cell": {"a": 8.079, "b": 6.165, "c": 5.184, "beta": 116.81}, "sites": [["Ag", "2a", 0, 0, 0], ["V", "2d", 0, 0.5, 0.5], ["F", "4i", 0.271, 0, 0.4714], ["F", "8j", 0.0702, 0.2954, 0.7736]], "relaxed_in": "r²SCAN", "starting_structure": "a calculated one, made by putting other elements into a structure from the Materials Project or the Crystallography Open Database and relaxing it with the learned potential PET-OMat"}, "values": {"sites": {"Ag": {"Vzz_1e21_V_per_m2": 3.75, "asymmetry": 0.32}, "V": {"Vzz_1e21_V_per_m2": -0.97, "asymmetry": 0.54, "Vzz_axis": "at 31° to its shortest bond (to F)", "isotope": "51V", "quadrupole_coupling_size_MHz": 1.23, "highest_NQR_line_MHz": 0.255}, "F1": {"Vzz_1e21_V_per_m2": 6.49, "asymmetry": 0.45}, "F2": {"Vzz_1e21_V_per_m2": 8.37, "asymmetry": 0.11}}}, "ground_state": {"method": "r²SCAN", "program": "dft", "energy_above_hull_meV_per_atom": 9, "magnetic_order": "none"}, "notes_on_the_results": {"notes": ["By Löwdin's projections, V's d orbitals hold 2.91 electrons, and dxy + dx²−y² − (dxz + dyz)/2 − dz² is −0.04, with z along the axis of Vzz. These counts move charge from anions to cations, so they compare only between sites with like neighbours, and to about 0.03 electron. A positive imbalance makes Vzz more positive, but uneven p orbitals, which aren't counted, often outweigh it.", "The remaining notes are on the crystal's structure and ground state.", "The crystal's relaxation moved far from the starting structure.", "The crystal lies 9 meV per atom above another structure of this formula, one from Alexandria in space group R-3."]}, "run_times": {"this_property": ["r²SCAN single point with electric field gradients (8 atoms, 336 k-points): 11 s on 4 vCPUs (AMD EPYC).", "r²SCAN single point (8 atoms, 336 k-points): 17 s on 4 vCPUs (AMD EPYC).", "Together these used 1.9 vCPU-minutes."]}}